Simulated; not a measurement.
{"formula": "Na2BiF6", "space_group": "P4_2/mnm", "property": "orbital make-up of the electronic states", "method": {"name": "r²SCAN, with Löwdin's projections of the states", "program": "our DFT code", "known_error": "In our tests on 61 crystals, our DFT code and VASP agreed within 0.05 eV on a centre and 1 point on a share nine times in ten, but another choice of orbitals often changes a share by 10 to 60% of itself, and typically moves a centre by 0.1 eV, or by 0.3 for an early metal's d and 0.7 for a metal's p."}, "notes": ["Our DFT code projects the states on free atoms' orbitals, made orthogonal by Löwdin's method, and our own script averages over energy, so counts and shares are approximate.", "A shell's centre is the mean energy of the middle 80% of its filled states, over all its element's atoms, and its marks are the means around their 10% and 90% points. Its count includes its share of the bonds, so a formally empty shell has one too.", "What a shell has below the lowest energy that is counted, as in the 2s bands of N, O and F, is left out, so its count can be short.", "Energies are from the valence-band top, and states are counted down to −12 eV, or −17 for Bi 6s. A shell may have gaps between its marks, so its centre is a mean and needn't be a level. Weight in a distant band can pull a mark far out, and the centre too.", "The shares of the highest filled and the lowest empty state are means over any states that are degenerate with them. Those within 0.3 eV can differ, since a flatter band nearby can outweigh that state.", "The rest of the states lies in shells that aren't named, such as most elements' outer s, or in no orbital, as between the atoms. Most metals' empty p shells aren't projected on, so their neighbours' counts and shares take in part of that weight.", "These states are calculated without spin–orbit coupling, which would split Bi 6p.", "The remaining notes are on the crystal's structure and ground state.", "r²SCAN can choose the wrong magnetic order, or give one to a crystal that really has none."], "caution": "The crystal's structure or ground state is in some doubt; see the notes after the results.", "values": {"filled_shells": {"Bi 6s": {"electrons_per_atom": 1.5, "centre_eV": -8.09, "lower_mark_eV": -9.7, "upper_mark_eV": 0.0}, "Bi 6p": {"electrons_per_atom": 0.9, "centre_eV": -4.84, "lower_mark_eV": -5.2, "upper_mark_eV": -4.2}, "F 2p": {"electrons_per_atom": 5.6, "centre_eV": -3.23, "lower_mark_eV": -4.8, "upper_mark_eV": -2.6}}, "shares_within_0.3_eV_of_the_valence_band_top_percent": {"F 2p": 63, "Bi 6s": 32, "the rest": 5}, "shares_within_0.3_eV_of_the_conduction_band_bottom_percent": {"F 2p": 63, "Bi 6s": 32, "the rest": 4}, "shares_of_the_highest_filled_state_percent": {"F 2p": 64, "Bi 6s": 34, "the rest": 2}, "shares_of_the_lowest_empty_state_percent": {"F 2p": 61, "Bi 6s": 29, "the rest": 9}}, "structure": {"cell": {"a": 5.161, "c": 10.442}, "sites": [["Na", "4e", 0, 0, 0.3349], ["Bi", "2a", 0, 0, 0], ["F", "4f", 0.2933, 0.2933, 0], ["F", "8j", 0.3086, 0.3086, 0.3449]], "relaxed_in": "r²SCAN", "starting_structure": "a calculated one from the Open Quantum Materials Database"}, "ground_state": {"method": "r²SCAN", "program": "our DFT code", "energy_above_hull_meV_per_atom": 60, "magnetic_order": "antiferromagnetic"}, "notes_on_the_results": {"notes": ["The remaining notes are on the crystal's structure and ground state.", "Each spin is spread over several atoms or lies between them. The spin density's absolute value adds up to 1.08 μB per formula unit, and the moments within atomic spheres, without their signs, to 0.85. The state that counts as parallel spins has a net moment of 1.00 μB per formula unit.", "The ground state's band edges weren't searched for again with spin–orbit coupling, so its gap with that may be too wide.", "Where a spin is spread over several atoms, as here, the gap in r²SCAN was typically about half of HSE06's in our tests.", "By the formula's charges, its Bi has a partly filled s shell, so in the real crystal those ions may split into two valences, and have no moments. In our tests the lowest forms of BaBiO₃, SrBiO₃ and BiO₂ had two Bi sites and no moments."]}, "run_times": {"this_property": ["Our DFT code, r²SCAN single point with density of states (36 atoms, 54 k-points, 396-point k-mesh for the density of states, spin-polarised): 7.8 min on 16 vCPUs (Intel Xeon)."]}}